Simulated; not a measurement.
{"formula": "Tl3Mn2Cl2F5", "space_group": "I4/mmm", "property": "magnetic ordering temperature, exchange couplings and magnons", "method": {"name": "r²SCAN+U+rVV10 (U = 1.7 eV on Mn) fit to collinear orders' energies, with a classical Monte Carlo", "program": "The DFT code and UppASD 6.0.2", "known_error": "On oxides and fluorides with a U it was mostly too low, and came within a quarter of the measured ordering temperature for 7 of 9 in our first test but only 1 of 11 in a second, where it gave 0.1 to 2 times the measured one, and it was far too high for a ferromagnetic iodide."}, "notes": ["The couplings are from the energies of collinear orders, with the relaxed crystal held. 13 runs were made, in cells of up to 24 atoms. The k-meshes have 20 to 49 points.", "The Curie–Weiss temperature is much rougher than an ordering temperature, and can have the wrong sign where couplings compete.", "A coupling's neighbours are the number of such pairs that an atom of its first site has, on average.", "With the same couplings, quantum spins S would have mean-field and Curie–Weiss temperatures (S + 1)/S times as large as these classical ones.", "With a U the couplings and magnons may still be too strong. Classical spins order too low, which can hide that in the temperature.", "The values leave out spin–orbit coupling.", "The remaining notes are on the crystal's structure and ground state.", "In our tests on five chlorides and bromides, the gap in r²SCAN with a U was up to 1.5 eV too narrow. We have tested no fluoride, whose gap may be several eV too narrow.", "With spin–orbit coupling a gap in r²SCAN+U+rVV10 is usually too narrow, so it needn't be nearer the real one than the gap without.", "r²SCAN+U+rVV10 can choose the wrong magnetic order, or give one to a crystal that really has none."], "caution": "Some of these results are doubtful; see the notes after them.", "structure": {"cell": {"a": 4.31, "c": 23.944}, "sites": [["Tl", "2a", 0, 0, 0], ["Tl", "4e", 0, 0, 0.1712], ["Mn", "4e", 0, 0, 0.4133], ["Cl", "4e", 0, 0, 0.3062], ["F", "2b", 0, 0, 0.5], ["F", "8g", 0, 0.5, 0.0846]], "relaxed_in": "r²SCAN+U+rVV10 (U = 1.7 eV on Mn)", "starting_structure": "a calculated one from the Alexandria database"}, "values": {"neel_temperature_K": 38, "mean_field_temperature_K": 77, "curie_weiss_temperature_K": -85, "model_keeps_the_order": true, "magnon_bandwidth_meV": 8.0, "fastest_magnon_speed_km_per_s": 3.2, "mean_spins_with_what_they_induce_μB": {"Mn": 5.0}, "chief_couplings": [{"pair": "Mn–Mn", "distance_Å": 4.15, "neighbours": 1, "spins": "opposed", "J_meV": -5.65}, {"pair": "Mn–Mn", "distance_Å": 4.31, "neighbours": 4, "spins": "opposed", "J_meV": -3.79}, {"pair": "Mn–Mn", "distance_Å": 5.98, "neighbours": 4, "spins": "parallel", "J_meV": -0.11}, {"pair": "Mn–Mn", "distance_Å": 6.09, "neighbours": 4, "spins": "parallel", "J_meV": -0.1}, {"pair": "Mn–Mn", "distance_Å": 8.39, "neighbours": 4, "spins": "half opposed", "J_meV": -0.07}]}, "ground_state": {"method": "r²SCAN+U+rVV10", "program": "dft", "energy_above_hull_meV_per_atom": 17, "magnetic_order": "antiferromagnetic"}, "notes_on_the_results": {"notes": ["They are fitted to E = −Σ J e·e over pairs of unit vectors, so a positive J favours parallel spins. There are 6 couplings, out to 8.4 Å, which take in those of longer bonds. Of the couplings, 1 is too small to tell from none, and taken as none. The fit misses the energies by 0.03 meV per spin, where those energies span 21 meV per spin.", "All of one atom's couplings add up to: Mn +20.0 meV. In such a sum each counts as positive where it favours this order. In the model, parallel spins lie 21 meV per spin above this order, with the structure held.", "In the model this order is stable against every small turn, so no spiral, canting or other order lies lower.", "In one direction its order has next to no stiffness, since its layers or chains are hardly coupled or since couplings cancel, and a lone layer or chain of such spins never quite orders. So the Monte Carlo's figure is only an estimate: the temperature at which the order spreads across the finite sample that was simulated, or across one of its layers. Whether and where the real crystal orders would depend on its anisotropy and on quantum fluctuations, which are left out.", "The magnons are from linear spin-wave theory without anisotropy. The long waves' speed in the slowest direction couldn't be settled."]}, "run_times": {"this_property": ["r²SCAN+U+rVV10 single point, 9 runs (spin-polarised): from 11 s (12 atoms, 49 k-points) to 48 s (24 atoms, 20 k-points) on 4 vCPUs (Intel Xeon), summing to 4.3 min.", "r²SCAN+U+rVV10 single point, 4 runs (24 atoms, 36 k-points, spin-polarised): 9 to 27 s each on 16 vCPUs (Intel Xeon), summing to 67 s.", "UppASD, classical Heisenberg Monte Carlo temperature scan with the model's ground state and spin waves (4 spins and 34 couplings per cell, supercells of some thousands of spins): 39 s on 16 vCPUs (AMD EPYC).", "Together these used 45 vCPU-minutes."]}}